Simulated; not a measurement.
{"formula": "La6BiO12", "space_group": "R-3", "property": "magnetic ground state among collinear orders", "method": {"name": "r²SCAN", "program": "dft", "known_error": "On oxides and halides that come out as metals without a U in our tests, it told rightly whether a magnet has a net moment or is an antiferromagnet in 25 of 44, and gave moments to 32 of 38 that have no magnetic order."}, "notes": ["The moments are spins alone, and a site's is that within a sphere whose radius is about 0.4 of its atom's shortest bond.", "A label such as O1 counts that element's sites, in the structure's order.", "The values with spin–orbit coupling rest on a further run, with no atom moved and the spins started along c. All the others leave it out.", "Without a U, r²SCAN can turn an insulating oxide or halide with moments into a metal.", "r²SCAN can give a metal moments that are too large, or that the real one lacks, and can choose the wrong order."], "caution": "Some of these results are doubtful; see the notes after them.", "structure": {"cell": {"a": 10.46, "c": 9.962}, "sites": [["La", "18f", 0.0495, 0.2576, 0.652], ["Bi", "3a", 0, 0, 0], ["O", "18f", 0.0371, 0.2261, 0.4028], ["O", "18f", 0.0425, 0.1933, 0.8915]], "relaxed_in": "r²SCAN", "starting_structure": "a calculated one from the Alexandria database"}, "values": {"magnetic_order": "ferromagnetic", "kind_of_order_is_decided_in_this_method": true, "net_moment_μB_per_formula_unit": 1.0, "magnetisation_T": 0.037, "site_moments_μB": {"O1": 0.15}, "spin_polarisation_at_fermi_level_percent": -99, "whole_band_gap_of_the_insulating_spin_eV": 2.6, "with_spin_orbit": {"sizes_of_spin_moments_μB": {"O": {"from": 0.01, "to": 0.15}}, "net_spin_moment_μB_per_formula_unit": 0.98}, "without_it_on_the_same_k_points": {"sizes_of_spin_moments_μB": {"O": {"from": 0.01, "to": 0.16}}, "net_spin_moment_μB_per_formula_unit": 1.0}, "list_of_orders": [{"order": "parallel spins", "energy_meV_per_magnetic_atom": 0}, {"order": "no moments", "energy_meV_per_magnetic_atom": 11.7}]}, "ground_state": {"method": "r²SCAN", "program": "dft", "energy_above_hull_meV_per_atom": 36}, "notes_on_the_results": {"notes": ["By their coarse meshes of k-points, the list's energies can be several meV off.", "The polarisation is averaged over about 0.1 eV, and is negative since it favours the minority spin.", "This is the lowest state found from seven collinear starts. The list's distances and energies, per magnetic atom, are from rougher runs with fewer k-points, on the structure relaxed from parallel spins. With the two compared states relaxed and with the full k-points, the best other state lies 11.3 meV per magnetic atom higher. The atoms that count as magnetic here are half of the O.", "The ground state's Fermi level lies less than 0.1 eV below a gap of about 2.4 eV, with 1 hole between them for every 19 atoms. It is a half-metal, with its gap in the majority spin."]}}